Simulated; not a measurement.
{"formula": "Cs2Ca3Br8", "space_group": "C2/m", "property": "electric field gradients and quadrupole couplings", "method": {"name": "r²SCAN+rVV10", "program": "dft", "known_error": "In our tests on 74 crystals, 83 quadrupole couplings of various elements lay typically 10% from the measured ones, and within 25% four times in five, though small ones can be far off."}, "notes": ["The gradients are for atoms at rest. Vzz is the tensor's principal value of largest size. A coupling is the size of eQVzz/h, for the isotope's tabulated quadrupole moment Q (Stone, IAEA, INDC(NDS)-0833, 2021). A site's number counts its element's sites in the structure's order.", "The remaining notes are on the crystal's structure and ground state.", "The gap of a halide in r²SCAN+rVV10 is typically 25 to 35% too narrow, by our tests."], "structure": {"cell": {"a": 17.168, "b": 8.579, "c": 7.423, "beta": 107.55}, "sites": [["Cs", "4i", 0.2636, 0, 0.8295], ["Ca", "2a", 0, 0, 0], ["Ca", "4h", 0, 0.2588, 0.5], ["Br", "4i", 0.0957, 0, 0.3993], ["Br", "4i", 0.3913, 0, 0.5377], ["Br", "8j", 0.0964, 0.2321, 0.8904]], "relaxed_in": "r²SCAN+rVV10", "starting_structure": "a calculated one from the Alexandria database"}, "values": {"sites": {"Cs": {"Vzz_1e21_V_per_m2": -6.64, "asymmetry": 0.25, "isotope": "133Cs", "quadrupole_coupling_size_MHz": 0.551, "highest_NQR_line_MHz": 0.117}, "Ca1": {"Vzz_1e21_V_per_m2": 1.49, "asymmetry": 0.38, "isotope": "43Ca", "quadrupole_coupling_size_MHz": 1.47, "highest_NQR_line_MHz": 0.31}, "Ca2": {"Vzz_1e21_V_per_m2": 0.79, "asymmetry": 0.64, "isotope": "43Ca", "quadrupole_coupling_size_MHz": 0.782, "highest_NQR_line_MHz": 0.16}, "Br1": {"Vzz_1e21_V_per_m2": -2.08, "asymmetry": 0.44, "Vzz_axis": "at 60° to its shortest bond (to Ca)", "isotope": "79Br", "quadrupole_coupling_size_MHz": 15.5, "highest_NQR_line_MHz": 8.0}, "Br2": {"Vzz_1e21_V_per_m2": -7.56, "asymmetry": 0.23, "Vzz_axis": "at 88° to its shortest bond (to Ca)", "isotope": "79Br", "quadrupole_coupling_size_MHz": 56.4, "highest_NQR_line_MHz": 28.5}, "Br3": {"Vzz_1e21_V_per_m2": -6.25, "asymmetry": 0.35, "Vzz_axis": "at 82° to its shortest bond (to Ca)", "isotope": "79Br", "quadrupole_coupling_size_MHz": 46.7, "highest_NQR_line_MHz": 23.8}}}, "ground_state": {"method": "r²SCAN+rVV10", "program": "dft", "energy_above_hull_meV_per_atom": 43, "magnetic_order": "none"}, "notes_on_the_results": {"notes": ["By Löwdin's projections, Br1's p orbital along the axis of Vzz holds 1.84 electrons, and the two across it 1.83 each on average; Br2's p orbital along the axis of Vzz holds 1.89 electrons, and the two across it 1.82 each on average; Br3's p orbital along the axis of Vzz holds 1.86 electrons, and the two across it 1.81 each on average. These counts move charge from anions to cations, so they compare only between sites with like neighbours, and to about 0.03 electron. In our tests an imbalance of under 0.2 electron followed the gradient poorly."]}, "run_times": {"this_property": ["r²SCAN+rVV10 single point with electric field gradients (13 atoms, 80 k-points): 14 s on 16 vCPUs (Intel Xeon).", "r²SCAN+rVV10 single point (13 atoms, 80 k-points): 21 s on 16 vCPUs (Intel Xeon).", "Together these used 9.3 vCPU-minutes."]}}